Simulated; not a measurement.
{"formula": "Al2TiCl8", "space_group": "C2/c", "property": "dielectric response", "method": {"name": "r²SCAN+U+rVV10 (U = 1.4 eV on Ti) finite displacements for the vibrations and the Born charges, by forces and Berry phases, and HSE06 perturbation theory for the electronic permittivity, at 0 K, in its magnetic order", "program": "dft", "known_error": "In our tests of this method on magnetic insulators in which HSE06 gave a value, most of them with a U, the electronic permittivity was typically 5% from the measured one (12 crystals, whose mean errors reached 10%), and the static one typically 7% (15, many measured at room temperature, whose mean errors reached 21%), but no tested crystal was made of layers or chains."}, "notes": ["Perturbation theory here doesn't take r²SCAN with spin, so the electronic permittivity is HSE06's, on the same structure.", "The indices and the reflectance, at normal incidence, hold well below the gap and above the vibrations, and the polarisability is by Clausius and Mossotti's relation. A single permittivity is a mean over directions, and the single index and the reflectance follow from the mean electronic permittivity. The principal indices are listed lowest first, and the birefringence is their spread.", "Tensors have x along a and y in the plane of a and b, and a Born tensor is that of the atom at its site's listed position, with a row for each direction of the field. An element's sites are numbered in the structure's order.", "The listed frequencies are harmonic, at Γ and transverse, with each degenerate set given once. Stability away from Γ wasn't calculated.", "The remaining notes are on the crystal's structure and ground state.", "In our tests on five chlorides and bromides, the gap in r²SCAN with a U was up to 1.5 eV too narrow.", "r²SCAN+U+rVV10 can choose the wrong magnetic order, or give one to a crystal that really has none."], "values": {"static_permittivity": 3.86, "electronic_permittivity": 2.71, "ionic_permittivity": 1.15, "refractive_index": 1.64, "principal_refractive_indices": [1.61, 1.645, 1.679], "birefringence": 0.07, "reflectance_below_the_gap": 0.059, "electronic_polarisability_Å3_per_formula_unit": 24.4, "static_permittivity_tensor": [[3.91, 0, -0.52], [0, 3.61, 0], [-0.52, 0, 4.05]], "electronic_permittivity_tensor": [[2.68, 0, -0.11], [0, 2.7, 0], [-0.11, 0, 2.73]], "born_charges_e": [{"site": "Al", "mean": 2.43, "tensor": [[2.31, -0.04, -0.36], [-0.23, 2.46, -0.08], [-0.22, -0.38, 2.51]]}, {"site": "Ti", "mean": 1.86, "tensor": [[1.91, 0, -0.25], [0, 1.8, 0], [-0.38, 0, 1.87]]}, {"site": "Cl1", "mean": -0.8, "tensor": [[-0.66, 0.21, -0.08], [0.16, -0.68, -0.19], [-0.09, -0.28, -1.07]]}, {"site": "Cl2", "mean": -0.91, "tensor": [[-1.15, 0.33, 0.55], [0.34, -0.69, -0.17], [0.54, -0.13, -0.87]]}, {"site": "Cl3", "mean": -0.8, "tensor": [[-0.61, -0.33, 0.03], [-0.27, -0.86, 0.17], [0.02, 0.17, -0.92]]}, {"site": "Cl4", "mean": -0.85, "tensor": [[-0.83, 0.36, -0.02], [0.4, -1.14, 0.06], [-0.06, 0.14, -0.58]]}], "infrared_active_frequencies_cm-1": [56, 66, 78, 87, 91, 92, 95, 119, 123, 130, 144, 148, 154, 162, 163, 169, 205, 210, 218, 244, 257, 267, 341, 342, 450, 451, 468, 490, 545, 545], "permittivity_that_each_adds": [0.01, 0.0, 0.02, 0.0, 0.0, 0.02, 0.01, 0.12, 0.02, 0.02, 0.06, 0.01, 0.05, 0.02, 0.02, 0.0, 0.0, 0.02, 0.0, 0.09, 0.13, 0.1, 0.01, 0.01, 0.09, 0.04, 0.16, 0.0, 0.08, 0.03], "other_optical_frequencies_cm-1": [46, 55, 56, 61, 62, 77, 78, 81, 89, 103, 103, 113, 118, 120, 148, 150, 164, 179, 181, 194, 196, 241, 249, 259, 267, 341, 344, 444, 445, 467, 470, 538, 547], "highest_polar_longitudinal_frequency_cm-1": 572}, "structure": {"cell": {"a": 17.004, "b": 7.495, "c": 11.8, "beta": 131.48}, "sites": [["Al", "8f", 0.0924, 0.2427, 0.0364], ["Ti", "4e", 0, 0.4875, 0.25], ["Cl", "8f", 0.0663, 0.2611, 0.6825], ["Cl", "8f", 0.0893, 0.2418, 0.2176], ["Cl", "8f", 0.1592, 0.4891, 0.0347], ["Cl", "8f", 0.1697, 0.0133, 0.0525]], "relaxed_in": "r²SCAN+U+rVV10 (U = 1.4 eV on Ti)", "starting_structure": "a measured one from the Crystallography Open Database"}, "ground_state": {"method": "r²SCAN+U+rVV10", "program": "dft", "energy_above_hull_meV_per_atom": 21, "magnetic_order": "antiferromagnetic"}, "notes_on_the_results": {"notes": ["Of the 1.15 that the ions add to the mean permittivity, 0.16 comes from the vibration at 468 cm⁻¹ (kinetic energy 68% Al and 31% Cl), 0.13 from that at 257 cm⁻¹ (52% Ti and 46% Cl) and 0.12 from that at 119 cm⁻¹ (81% Cl and 12% Ti). The polar vibrations' mean frequency, weighted by what each adds and taken over inverse squares, is 196 cm⁻¹. That leaves out those under 92 cm⁻¹, which together add only 0.04.", "The lowest optical vibration's kinetic energy is 78% Cl and 19% Ti, and the highest one's 66% Al and 34% Cl.", "The structure's symmetry forbids piezoelectricity.", "For comparison, the crystal was relaxed again and calculated wholly in PBEsol, with a U of 4 eV on Ti, without dispersion forces. Its volume there is 17.3% larger. Its gap on the k-mesh is then 3.70 eV. That gives a mean electronic permittivity of 2.49 and a static one of 3.44, with the lowest vibration at 16 cm⁻¹. That relaxation, and any run in PBEsol with phonons or Berry phases, count in this record's times, but not in its values."]}, "run_times": {"this_property": ["r²SCAN+U+rVV10 finite-difference Γ-point phonons with their ground state (22 atoms, 36 k-points, spin-polarised): 1.8 h on 16 vCPUs (AMD EPYC).", "r²SCAN+U+rVV10 single point with Berry-phase polarisation, 34 runs (22 atoms, 4×4×4 k-mesh, spin-polarised): 26 to 88 s each on 16 vCPUs, summing to 27 min.", "HSE06 single point (22 atoms, 12 k-points, spin-polarised): 5.7 min on 16 vCPUs (AMD EPYC).", "HSE06 DFPT permittivity and Born charges with their ground state (22 atoms, 12 k-points, further k-points of its own for the field's response, spin-polarised): 6.9 min on 32 vCPUs (Intel Xeon).", "PBEsol+U single point, 4 runs (22 atoms, spin-polarised): from 13 s (12 k-points, light settings) to 27 s (18 k-points) on 4 vCPUs (Intel Xeon), summing to 75 s.", "PBEsol+U search for the lowest filling of the orbitals, 2 runs (22 atoms, 9 k-points, spin-polarised, light settings): 22 to 60 s each on 4 vCPUs (Intel Xeon).", "PBEsol+U relaxation, 3 runs (22 atoms, spin-polarised): from 15 s (18 k-points, 2 steps) to 40 s (18 k-points, 9 steps) on 16 vCPUs (AMD EPYC), summing to 82 s.", "PBEsol+U single point with band energies, 2 runs (22 atoms, 60 k-points, spin-polarised): 37 s (bands at 27 k-points) and 41 s (bands at 59 k-points) on 16 vCPUs (AMD EPYC).", "PBEsol+U DFPT Γ-point phonons, permittivity and Born charges with their ground state (22 atoms, 18 k-points, 32-point k-mesh for the field's response in a reduced basis, spin-polarised): 39 min on 16 vCPUs (AMD EPYC).", "Together these used 53 vCPU-hours."]}}